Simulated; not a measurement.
{"fragment": "C", "formula": "C", "face": "HfN(100)", "about": "Part of a network of reactions for the thermal atomic layer deposition of HfN on itself. The slab was cut from the crystal at rev-vdW-DF2's lattice (a = 4.529 Å), and is 6.9 Å thick, with its lowest 50% of atoms held and Hf and N outermost. In rev-vdW-DF2 it had the lowest surface energy of 6 endings with the film's own formula, of 6 low-index faces that aren't polar, each in its smallest cell. In rev-vdW-DF2's tests of this slab with Cl, CO and an adatom, a finer k-mesh than the energies' moved an energy of adsorption by up to 0.02 eV (1.1%), a wider cell (where the site was the same) by 0.01 eV (0.6%), and more held layers by 0.07 eV (3.0%), where the percentages are of those energies' mean size. Its low work function can bring the program's warning of density in the vacuum, but 7.5 Å more vacuum moved the energies of NH₃, NH₂ and Br by at most 0.001 eV (0.1% of their binding). Vibrations are taken on a rigid slab, so by the reduced mass the stretch of a bond to one of its N, other than H's, can be a quarter or more too low.", "method": "Plane-wave PAW DFT. rev-vdW-DF2 made the structures and vibrations, from starts that learned potentials proposed, and r²SCAN+rVV10, optB88-vdW and RPBE are single points on those structures. optB88-vdW is close kin to rev-vdW-DF2, so their agreement shows little, and RPBE has no dispersion, so it binds large fragments too weakly. A star marks what is adsorbed. Each fragment is alone in its cell on a clean face, where a film that grows is crowded and rough. Energies are electronic, with no zero-point energy unless they say so. The slab is Hf40N40, with its lowest 40 atoms held, in a cell of 1.03 nm² by 22.5 Å, with a dipole correction. Its k-mesh is 2×2 shifted for structures and 3×3 for energies, which are extrapolated from a Gaussian smearing of 0.2 eV. Each energy had a search for lower electronic states. rev-vdW-DF2's also tested for a magnet, and the other methods have spin only where it found one. Free molecules and solids were relaxed in rev-vdW-DF2 too, in cells and meshes of their own, and each method has one cutoff for them and the slab. Atoms count as bonded within 1.22 times the sum of their covalent radii plus 0.1 Å, and hollows of different stacking aren't told apart. Wavenumbers are with the slab held still, so by the reduced mass the stretch of a bond to one of its atoms is too low, by up to about half where that atom is much the lighter.", "search": "The learned potential PET-MAD relaxed 32 starts, which were made by docking it at random sites. Another learned potential relaxed 48 more starts. DFT relaxed 2 of the proposed structures.", "known_errors": ["Against 9 binding energies of H, O and small molecules on Ru, Rh and Ir, derived from measurements, the mean absolute error was 0.33 eV (29% of the mean size) in rev-vdW-DF2, 0.49 (43%) in r²SCAN+rVV10, 0.33 (29%) in optB88-vdW and 0.29 (25%) in RPBE. In rev-vdW-DF2, all of them were too strong. RPBE's error is mostly that of NH₃ and two alkanes, which it binds too weakly or not at all. In rev-vdW-DF2, 7 differences between them of over 0.2 eV (0.61 on average) were 25% off, and 100% had the right sign. So rev-vdW-DF2 missed our pass mark (0.2 eV and 25%, with differences under 50% off and 85% right in sign). Trends between faces are barely tested. No measured case had a halogen, a precursor or a large ligand, or was on Mo or a compound.", "A random 75 early fragments were searched again, about three times as hard and from another seed. In rev-vdW-DF2 that found a state over 0.1 eV lower (3% of a mean formation energy) in 6 of them, by at most 0.8 eV. The larger ones among them had had about 50 to 65 starts on PET-MAD, where later ones have 112."], "formation_energy_eV": {"reaction": "CH4(g) → C* + 2 H2(g)", "rev-vdW-DF2": 2.64, "r²SCAN+rVV10": 2.62, "optB88-vdW": 2.59, "RPBE": 2.94, "range": "0.35 eV, 13% of their mean size (0.05 eV without RPBE)", "signs": "agree"}, "in_rev-vdW-DF2": {"bonded": "C to 4 Hf and 1 N", "bonds_to_the_slab_Å": {"C1–N(s)": [1.41], "C1–Hf(s)": [2.5, 2.5, 2.5, 2.5]}, "bader_charge_e": -0.72, "work_function_eV": {"clean": 2.87, "with_it": 3.18}, "d_band_centre_of_the_bonded_atoms_when_clean_eV": 1.44, "largest_move_of_a_slab_atom_Å": 0.35, "wavenumbers_cm-1": "297 298 774", "poses_and_their_eV_above_it_on_the_structures_mesh": [["C to 4 Hf and 1 N", 0.0], ["C to 1 Hf", 3.27]], "structure_Å": "C1 0.00 0.00 1.06; Hf(s) 1.01 2.01 -0.04; Hf(s) 2.01 -1.01 -0.04; Hf(s) -2.01 1.01 -0.04; Hf(s) -1.01 -2.01 -0.04; N(s) 0.00 0.00 -0.35"}, "run_times": ["a search for a fragment's poses with the learned potential PET-MAD (81 atoms): 58 s on 16 vCPUs (AMD EPYC).", "relaxations with a learned potential, and not DFT (81 atoms): 4 s on one shared H100.", "rev-vdW-DF2 relaxation of a slab, 3 runs (80 to 81 atoms): 41 to 169 s each on 16 vCPUs (AMD EPYC, Intel Xeon).", "rev-vdW-DF2 single point on a slab, with a search for lower electronic states, 3 runs (80 to 81 atoms): 29 to 536 s each on 16 vCPUs (AMD EPYC).", "r²SCAN+rVV10 single point on a slab, with a search for lower electronic states, 2 runs (80 to 81 atoms): 204 to 399 s each on 16 vCPUs (AMD EPYC, Intel Xeon).", "optB88-vdW single point on a slab, with a search for lower electronic states, 2 runs (80 to 81 atoms): 75 to 164 s each on 16 vCPUs (AMD EPYC, Intel Xeon).", "RPBE single point on a slab, with a search for lower electronic states, 2 runs (80 to 81 atoms): 51 to 103 s each on 16 vCPUs (AMD EPYC, Intel Xeon).", "rev-vdW-DF2 force constants of an adsorbate by finite differences in the DFT code (81 atoms): 191 s on 16 vCPUs (Intel Xeon)."]}